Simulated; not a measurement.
{"formula": "MgB2C2", "space_group": "Pnnm", "property": "spin–orbit splittings at the band edges", "method": {"name": "r²SCAN with spin–orbit coupling", "program": "dft", "known_error": "In our tests on 11 semiconductors with no atom heavier than tellurium, r²SCAN's split-off energies were typically 5% under the measured ones (in Carrier and Wei, arXiv:cond-mat/0403409), while its gaps are usually too narrow, and its spin splittings have had only one test against measurement (Sakano et al., arXiv:1205.3005)."}, "notes": ["The bands, and so the gap, were made self-consistent with spin–orbit coupling, with no atom moved.", "The crystal has an inversion, which with time reversal keeps every level twofold, so no band's spins are split.", "Coordinates of k are in the reciprocal axes of the conventional cell.", "The remaining notes are on the crystal's structure and ground state.", "The gap in r²SCAN is typically 20 to 30% too narrow, by our tests."], "values": {"r²SCAN_gap_without_the_coupling_eV": 1.58, "r²SCAN_gap_with_the_coupling_eV": 1.58, "valence_top_at": "Γ", "conduction_bottom_at": "near k = (0, 0, 0.26)", "valence_spin_splitting_meV": 0, "valence_spin_splitting_coefficient_α_eV_Å": 0, "conduction_spin_splitting_meV": 0, "conduction_spin_splitting_coefficient_α_eV_Å": 0}, "structure": {"cell": {"a": 4.617, "b": 7.204, "c": 2.766}, "sites": [["Mg", "2a", 0, 0, 0], ["B", "4g", 0.3817, 0.23, 0], ["C", "4g", 0.287, 0.7205, 0]], "relaxed_in": "r²SCAN", "starting_structure": "a calculated one from the Materials Project"}, "ground_state": {"method": "r²SCAN", "program": "dft", "energy_above_hull_meV_per_atom": 0, "magnetic_order": "none"}, "notes_on_the_results": {"notes": ["Without the coupling, neither edge is a threefold level that lies clear of the other bands, so no split-off energy is given."]}, "run_times": {"this_property": ["r²SCAN+SOC single point with band energies (10 atoms, 96 k-points, with a search for the band edges): 37 s on 16 vCPUs (AMD EPYC)."]}}